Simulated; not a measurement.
{"formula": "MnV(PO4)2", "space_group": "P2_1/m", "property": "band gap and magnetic moments under pressure", "method": {"name": "r²SCAN+U (U = 1.7 eV on Mn and 1 eV on V), from cells of slightly less and more volume with the shape and atoms relaxed, at 0 K", "program": "dft", "known_error": "In our tests of r²SCAN on nine mostly stiff crystals without moments, the gap's dE/d ln V was on average 1.0 eV from the measured one and its dE/dP 7 meV per GPa, though a soft crystal's error per GPa can be many times that, and those tests say nothing of a magnet's slopes."}, "notes": ["The remaining notes are on the crystal's structure and ground state.", "In our tests on oxides, the gap in r²SCAN with a U missed measured ones by 0.5 eV on average, and was about as often too wide as too narrow.", "r²SCAN+U can choose the wrong magnetic order, or give one to a crystal that really has none."], "structure": {"cell": {"a": 4.852, "b": 5.911, "c": 9.903, "beta": 88.96}, "sites": [["Mn", "2e", 0.0503, 0.25, 0.2303], ["V", "2e", 0.4666, 0.25, 0.7228], ["P", "2e", 0.584, 0.25, 0.4103], ["P", "2e", 0.877, 0.25, 0.8982], ["O", "2e", 0.1822, 0.25, 0.8521], ["O", "2e", 0.2775, 0.25, 0.4006], ["O", "2e", 0.6569, 0.25, 0.5655], ["O", "2e", 0.8523, 0.25, 0.0481], ["O", "4f", 0.2821, 0.552, 0.1721], ["O", "4f", 0.2736, 0.5424, 0.6564]], "relaxed_in": "r²SCAN+U (U = 1.7 eV on Mn and 1 eV on V)", "starting_structure": "a calculated one from the Materials Project"}, "values": {"gap_slope_with_pressure_meV_per_GPa": -63.3, "gap_slope_with_log_volume_eV": 3.18, "least_direct_gap_slope_with_log_volume_eV": 3.24, "log_moment_slope_with_log_volume": 0.01, "hydrostatic_bulk_modulus_GPa": 50.2}, "ground_state": {"method": "r²SCAN+U", "program": "dft", "energy_above_hull_meV_per_atom": 45, "band_gap_eV": 0.33, "magnetic_order": "ferromagnetic"}, "notes_on_the_results": {"notes": ["With 1% less and more volume (steps of 0.01 in ln V), and the shape and atoms relaxed, in the same magnetic order, the pressure changes by +0.51 and −0.49 GPa, which is a bulk modulus of 50.2 GPa. Each 1% of volume changes a by 0.29%, b by 0.46% and c by 0.25%, and the angles too.", "The r²SCAN+U gap changes by −30 meV when squeezed and by +33 meV when stretched, so dE/d ln V is 3.18 eV and dE/dP is −63.3 meV per GPa.", "The least direct gap changes by −31 meV when squeezed and by +34 meV when stretched, so its dE/d ln V is 3.24 eV and its dE/dP is −64.5 meV per GPa.", "The integral of the spin density's size, which is 0.52 μB per atom, changes by −0.01% when squeezed and by +0.01% when stretched, so d ln m/d ln V is 0.01. The net moment doesn't change.", "The remaining notes are on the crystal's structure and ground state.", "Another structure of this formula, one from the Materials Project in space group P1, lies 28 meV per atom below the crystal."]}, "run_times": {"this_property": ["r²SCAN+U relaxation in a fixed cell, 9 runs (24 atoms, 128 k-points, spin-polarised): from 26 s (1 step) to 87 s (8 steps) on 16 vCPUs (AMD EPYC), summing to 8.3 min.", "r²SCAN+U single point with band energies, 3 runs (24 atoms, 128 k-points, bands at 64 k-points, spin-polarised): 27 to 59 s each on 16 vCPUs, summing to 1.9 min.", "Together these used 2.7 vCPU-hours."]}}